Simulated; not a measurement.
{"step": "Rh(CH2CHCHCH2)* + O* → Rh(CH2CHCHCH)* + OH*", "face": "Rh(100)", "about": "Part of a network of reactions for the thermal atomic layer deposition of Rh on itself. The slab was cut from the crystal at rev-vdW-DF2's lattice (a = 3.811 Å), and is 7.6 Å thick, with its lowest 60% of atoms held. In rev-vdW-DF2 its surface energy is 14% above that of the lowest face that was tried, (111). In rev-vdW-DF2's tests of this slab with Cl, CO and an adatom, a finer k-mesh than the energies' moved an energy of adsorption by up to 0.01 eV (0.6%), a wider cell (where the site was the same) by 0.007 eV (0.4%), and more held layers by 0.02 eV (1.1%), where the percentages are of those energies' mean size.", "method": "Plane-wave PAW DFT in our DFT code. rev-vdW-DF2 made the structures and vibrations, from starts that learned potentials proposed, and r²SCAN+rVV10, optB88-vdW and RPBE are single points on those structures. optB88-vdW is close kin to rev-vdW-DF2, so their agreement shows little, and RPBE has no dispersion, so it binds large fragments too weakly. A star marks what is adsorbed. Each fragment is alone in its cell on a clean face, where a film that grows is crowded and rough. Energies are electronic, with no zero-point energy unless they say so. The slab is Rh80, with its lowest 48 atoms held, in a cell of 1.16 nm² by 25 Å, with a dipole correction. Its k-mesh is 2×2 shifted for structures and 3×3 for energies, which are extrapolated from a Gaussian smearing of 0.2 eV. Each energy had a search for lower electronic states. rev-vdW-DF2's also tested for a magnet, and the other methods have spin only where it found one. Wavenumbers are with the slab held still, so by the reduced mass the stretch of a bond to one of its atoms is too low, by up to about half where that atom is much the lighter. Reactants and products are each at their lowest found, and apart, from runs that aren't among those timed here. Atoms count as bonded within 1.22 times the sum of their covalent radii plus 0.1 Å, and hollows of different stacking aren't told apart.", "search": "The learned potential PET-MAD began 18 scans and 40 guesses with the bonds half made, and refined the lowest, which it also tried at 24 other places. Another learned potential climbed from 32 copies of the lowest tops. DFT tried 4 of the lowest paths, and a lower one may exist. Moves between sites and conformers are taken to be faster than the step. One calculator jumped between all these structures, which is the likely cause of any warning on its trajectory's energy.", "known_errors": ["Against 15 barriers of small molecules on Ru, Rh, Ir and NiAl, derived from measurements (three are those of functionals that match molecular beams, one of them RPBE), the mean absolute error was 0.41 eV (46% of the mean size) in rev-vdW-DF2, 0.50 (55%) in r²SCAN+rVV10, 0.35 (39%) in optB88-vdW and 0.16 (18%) in RPBE. On average rev-vdW-DF2 put the 7 from the gas 0.56 eV (77%) too low, the 5 splittings on the surface 0.29 eV (31%) too low and the 3 recombinations 0.28 eV (22%) too high. In rev-vdW-DF2, 29 differences between them of over 0.2 eV (0.87 on average) were 58% off, and 86% had the right sign. So rev-vdW-DF2 missed our pass mark (0.2 eV and 25%, with differences under 50% off and 85% right in sign). RPBE met it. Trends between faces are barely tested. No measured case had a halogen, a precursor or a large ligand, or was on Mo or a silicide.", "In all 26 whole reactions that were checked against tabulated enthalpies (of metal halides, carbonyls and RuO₄), all four methods put the way from the gaseous precursor to the film too far uphill, by a mean 1.6 to 1.9 eV a molecule (47% to 57% of the mean size). Their spread doesn't show this error, and how it's shared among the steps is unknown.", "A random 162 steps were searched again on PET-MAD alone, about three times as hard and from another seed. In rev-vdW-DF2 its top was over 0.1 eV lower (about 14% of a typical barrier) in 24, and that much higher in 11. Only 10 of the lower ones were converged saddles that lead to the products, and those were at most 0.5 eV lower.", "As a test of the program alone, VASP made r²SCAN+rVV10 single points on the same structures for 1099 steps of smaller fragments without spin. Its barriers differed from our DFT code's by a mean 0.004 eV (0.6% of their mean size), and by at most 0.03."], "outcome": "The top is a saddle that was converged on DFT's forces, with a negative curvature along its mode. DFT relaxations from its two sides gave the structures before and after it. Those could stop at 0.05 eV/Å, so either may be a shelf and no true minimum.", "top_above_the_reactants_eV": {"rev-vdW-DF2": 1.24, "r²SCAN+rVV10": 1.33, "optB88-vdW": 1.32, "RPBE": 1.27, "range": "0.09 eV, 7% of their mean size (0.09 eV without RPBE)"}, "reaction_energy_eV": {"rev-vdW-DF2": -0.08, "r²SCAN+rVV10": -0.12, "optB88-vdW": -0.01, "RPBE": -0.03, "range": "0.11 eV, of values near zero (0.11 eV without RPBE)", "signs": "too near zero to tell"}, "rates": {"about": "By transition-state theory, at kT/h over the highest in free energy of the top and the two sides, with no tunnelling, diffusion or count of equivalent paths. Where two fragments meet, a constant is per site, and is to be multiplied by both coverages. The adsorbate's atoms vibrate harmonically on a rigid slab, with imaginary modes and those under 50 cm⁻¹ raised to that, which understates the entropy of what is loosely bound.", "°C": [200, 300, 400], "forward": {"rev-vdW-DF2_zero_point_change_to_the_top_eV": -0.15, "rev-vdW-DF2_prefactor_over_the_top_at_300_°C_per_s": "1.7e+12", "log10_rate_constant_per_s": {"rev-vdW-DF2": [0.6, 2.7, 4.1], "r²SCAN+rVV10": [-0.4, 1.9, 3.4], "optB88-vdW": [-0.3, 1.9, 3.5], "RPBE": [0.3, 2.4, 3.9], "range": [1.0, 0.8, 0.7], "range_without_RPBE": [1.0, 0.8, 0.7]}}, "backward": {"rev-vdW-DF2_zero_point_change_to_the_top_eV": -0.11, "rev-vdW-DF2_prefactor_over_the_top_at_300_°C_per_s": "2.6e+12", "log10_rate_constant_per_s": {"rev-vdW-DF2": [-0.4, 1.8, 3.4], "r²SCAN+rVV10": [-1.8, 0.7, 2.4], "optB88-vdW": [-0.6, 1.7, 3.3], "RPBE": [-0.2, 2.0, 3.5], "range": [1.6, 1.3, 1.1], "range_without_RPBE": [1.4, 1.1, 1.0]}}}, "in_rev-vdW-DF2": {"apart": {"Rh(CH2CHCHCH2)*": "Rh to 4 Rh; C to 1 Rh (×2)", "O*": "O to 4 Rh", "Rh(CH2CHCHCH)*": "Rh to 4 Rh; C to 2 Rh; C to 1 Rh", "OH*": "O to 2 Rh"}, "along_the_path": {"before": {"eV_against_the_top_on_the_structures_mesh": -0.76, "parting_C2–H4_Å": 1.1, "forming_H4–O12_Å": 2.22, "bonded": "Rh to 4 Rh; C to 2 Rh; H to 1 Rh; O to 2 Rh"}, "top": {"eV_against_the_top_on_the_structures_mesh": 0.0, "parting_C2–H4_Å": 1.4, "forming_H4–O12_Å": 1.2, "bonded": "Rh to 4 Rh; C to 2 Rh; H to 1 Rh; O to 2 Rh"}, "after": {"eV_against_the_top_on_the_structures_mesh": -0.79, "parting_C2–H4_Å": 2.78, "forming_H4–O12_Å": 0.98, "bonded": "Rh to 4 Rh; C to 2 Rh; O to 2 Rh"}}, "at_the_top": {"bonds_to_the_slab_Å": {"Rh1–Rh(s)": [2.53, 2.59, 2.6, 2.63], "C2–Rh(s)": [2.04, 2.29], "H3–Rh(s)": [1.84], "O12–Rh(s)": [1.99, 2.0]}, "own_bonds_Å": {"C2–H3": 1.18, "C2–H4": 1.4, "Rh1–C5": 2.29, "C2–C5": 1.46, "Rh1–C7": 2.12, "C5–C7": 1.43, "Rh1–C9": 2.18, "C7–C9": 1.42, "H4–O12": 1.2}, "bader_charge_e": -0.64, "bader_charges_e": {"Rh1": 0.15, "C2": -0.35, "C5": -0.06, "C7": -0.07, "C9": -0.1, "O12": -0.85}, "work_function_eV": {"clean": 5.37, "with_it": 4.73}, "d_band_centre_of_the_bonded_atoms_when_clean_eV": -1.69, "largest_move_of_a_slab_atom_Å": 0.13, "wavenumbers_cm-1": "1368i 80 107 117 149 160 191 262 289 344 355 421 470 503 525 599 658 704 825 889 909 947 999 1087 1160 1209 1250 1287 1363 1391 1460 2170 3011 3023 3053 3111", "structure_Å": "Rh1 0.00 0.00 1.76; C2 -2.58 1.44 1.76; H3 -3.75 1.46 1.88; H4 -2.54 2.84 1.84; C5 -2.01 0.51 2.73; H6 -2.63 -0.34 3.03; C7 -0.86 0.76 3.55; H8 -0.71 0.11 4.41; C9 0.15 1.67 3.16; H10 -0.08 2.58 2.60; H11 1.07 1.71 3.75; O12 -2.71 3.98 1.51; Rh(s) -1.40 -1.36 0.01; Rh(s) -1.42 1.39 0.09; Rh(s) 1.32 -1.32 0.06; Rh(s) 1.35 1.40 0.03; Rh(s) -4.13 1.30 0.08; Rh(s) -4.11 4.09 0.10; Rh(s) -1.32 4.12 0.07"}}, "run_times": ["a search for a fragment's poses with the learned potential PET-MAD (91 atoms): 659 s on 16 vCPUs (AMD EPYC).", "a search for a step's saddles with the learned potential PET-MAD (92 atoms): 2,810 s on 16 vCPUs (Intel Xeon).", "rev-vdW-DF2 search for a saddle and its ends in our DFT code, with the learned potential PET-MAD choosing the steps, 2 runs (92 atoms): 1,165 to 1,247 s each on 16 vCPUs (AMD EPYC, Intel Xeon).", "rev-vdW-DF2 relaxation of a slab in our DFT code (80 atoms): 67 s on 16 vCPUs (Intel Xeon).", "rev-vdW-DF2 single point on a slab in our DFT code, with a search for lower electronic states, 3 runs (80 to 92 atoms): 36 to 509 s each on 16 vCPUs (AMD EPYC).", "r²SCAN+rVV10 single point on a slab in our DFT code, with a search for lower electronic states, 2 runs (80 to 92 atoms): 157 to 476 s each on 16 vCPUs (AMD EPYC, Intel Xeon).", "optB88-vdW single point on a slab in our DFT code, with a search for lower electronic states, 2 runs (80 to 92 atoms): 129 to 165 s each on 16 vCPUs (Intel Xeon).", "RPBE single point on a slab in our DFT code, with a search for lower electronic states, 2 runs (80 to 92 atoms): 60 to 153 s each on 16 vCPUs (AMD EPYC, Intel Xeon).", "searches for saddles and their ends with a learned potential, and not DFT (92 atoms): 18 s on one shared H100.", "rev-vdW-DF2 force constants of an adsorbate by finite differences in our DFT code, 2 runs (92 atoms): 927 to 1,110 s each on 16 vCPUs (AMD EPYC)."]}